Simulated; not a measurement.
{"formula": "Sr5Ge2P6", "space_group": "Pbam", "property": "electric field gradients and quadrupole couplings", "method": {"name": "r²SCAN+rVV10", "program": "dft", "known_error": "In our tests on 74 crystals, 83 quadrupole couplings of various elements lay typically 10% from the measured ones, and within 25% four times in five, though small ones can be far off."}, "notes": ["The gradients are for atoms at rest. Vzz is the tensor's principal value of largest size. A coupling is the size of eQVzz/h, for the isotope's tabulated quadrupole moment Q (Stone, IAEA, INDC(NDS)-0833, 2021). A site's number counts its element's sites in the structure's order."], "caution": "Some of these results are doubtful; see the notes after them.", "values": {"sites": {"Sr1": {"Vzz_1e21_V_per_m2": -5.23, "asymmetry": 0.03, "isotope": "87Sr", "quadrupole_coupling_size_MHz": 38.5, "highest_NQR_line_MHz": 6.42}, "Sr2": {"Vzz_1e21_V_per_m2": -1.85, "asymmetry": 0.92, "isotope": "87Sr", "quadrupole_coupling_size_MHz": 13.6, "highest_NQR_line_MHz": 2.1}, "Sr3": {"Vzz_1e21_V_per_m2": 2.45, "asymmetry": 0.95, "isotope": "87Sr", "quadrupole_coupling_size_MHz": 18.1, "highest_NQR_line_MHz": 2.78}, "Ge": {"Vzz_1e21_V_per_m2": -5.96, "asymmetry": 0.36, "Vzz_axis": "at 16° to its shortest bond (to P)", "isotope": "73Ge", "quadrupole_coupling_size_MHz": 28.2, "highest_NQR_line_MHz": 4.66}, "P1": {"Vzz_1e21_V_per_m2": -11.7, "asymmetry": 0.68}, "P2": {"Vzz_1e21_V_per_m2": 11.3, "asymmetry": 0.06}, "P3": {"Vzz_1e21_V_per_m2": 10.4, "asymmetry": 0.16}}}, "structure": {"cell": {"a": 11.529, "b": 14.184, "c": 4.021}, "sites": [["Sr", "2a", 0, 0, 0], ["Sr", "4g", 0.0727, 0.2474, 0], ["Sr", "4g", 0.1613, 0.5028, 0], ["Ge", "4h", 0.1763, 0.7118, 0.5], ["P", "4g", 0.1801, 0.8176, 0], ["P", "4h", 0.016, 0.6134, 0.5], ["P", "4h", 0.1649, 0.1011, 0.5]], "relaxed_in": "r²SCAN+rVV10", "starting_structure": "a calculated one from the Alexandria database"}, "ground_state": {"method": "r²SCAN+rVV10", "program": "dft", "energy_above_hull_meV_per_atom": 67, "magnetic_order": "none"}, "notes_on_the_results": {"notes": ["By Löwdin's projections, Ge's p orbital along the axis of Vzz holds 0.83 electrons, and the two across it 0.78 each on average. These counts move charge from anions to cations, so they compare only between sites with like neighbours, and to about 0.03 electron. In our tests an imbalance of under 0.2 electron followed the gradient poorly.", "At Sr1, Sr2, Sr3, P1, P2 and P3, a coarser mesh of k-points may change the gradient by up to a quarter, or by 0.04 × 10²¹ V/m² where it is small.", "Where the asymmetry is near 1, Vzz's sign and axis say little.", "The remaining notes are on the crystal's structure and ground state.", "Another structure of this formula, one built by analogy with a form of Sr₅Sn₂P₆, in space group Pbam too but with its atoms arranged differently, lies 19 meV per atom below the crystal.", "The ground state's bands, in r²SCAN+rVV10, touch or overlap only slightly, and that functional can close a real gap."]}, "run_times": {"this_property": ["r²SCAN+rVV10 single point with electric field gradients, 2 runs (26 atoms): 17 s (90 k-points) and 22 s (162 k-points) on 16 vCPUs (AMD EPYC).", "r²SCAN+rVV10 single point (26 atoms, 144 k-points): 37 s on 16 vCPUs (AMD EPYC).", "Together these used 20 vCPU-minutes."]}}